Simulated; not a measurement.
{"material": "Sr₀.₅Pb₀.₅HfO₃/BaHf₀.₇₅Ge₀.₂₅O₃ on BaHf₀.₇₅Ge₀.₂₅O₃(001)", "family": "junctions of perovskite oxides", "design": {"substrate": "BaHf0.75Ge0.25O3", "face": "001", "first": "Sr0.5Pb0.5HfO3", "second": "BaHf0.75Ge0.25O3"}, "junction": "Sr₀.₅Pb₀.₅HfO₃/BaHf₀.₇₅Ge₀.₂₅O₃ on BaHf₀.₇₅Ge₀.₂₅O₃(001)", "structure": "perovskite", "substrate": "BaHf₀.₇₅Ge₀.₂₅O₃", "face": "(001)", "method": {"program": "dft", "version": "0.2.0 for most permittivities and relaxations of superlattices", "settings": "PAW at 520 eV. Each layer is relaxed in r²SCAN as a strained bulk crystal. Its band edges are those of a dielectric-dependent hybrid, which is PBE0 with its share of exact exchange set once to the inverse of the layer's electronic permittivity in r²SCAN. r²SCAN adds the shifts from a finer k-mesh and from spin–orbit coupling. The potentials at the atoms of an r²SCAN superlattice line up the two layers, whose middles are held while the interfaces relax, and the barriers are the mean of its two interfaces'."}, "check_against_measurements": {"summary": "The barrier for holes was compared with five measured junctions (Schafranek et al., 2011; Treske et al., 2015; Baniecki et al., 2017; Kim et al., 2019; Hoffmann et al., 2026), which are too few for a verdict. Two of the five are photoemission values that their authors think 0.3 and 0.4 eV too small, and two more junctions were left out since laboratories disagree. Its mean error was 0.58 eV in a value, more than the measured values' mean size of 0.34 eV, and 0.43 eV in a change between two junctions, which beats predicting no change (0.73 eV) only through one of the five. Two barriers calculated as 1.1 eV were measured as 0.16 and 0.30 eV, and one calculated as −0.54 eV as 0.15 eV. HSE06, which hadn't been chosen beforehand, did better on the same five, with 0.37 eV in a value and 0.16 eV in a change. The barrier for electrons did worse than predicting no change, with a mean error of 1.2 eV on six junctions, whose values were derived from valence offsets and gaps, or from tunnelling fits that their authors call underestimates (Kim et al., 2017 and 2019; Cho et al., 2021). Alloys and the gaps are unchecked.", "properties": {"barrier for holes": {"bar": "missed, with too few cases, an error in a change of 0.43 eV, against a bar of 0.35 and 0.73 for predicting no change, and an error in a value of 0.58 eV, against a bar of 0.17", "least_change_taken_as_resolved": "0.75 eV"}}, "failed": {"barrier for electrons": "an error in a change of 0.83 eV, against a bar of 0.13 and 0.27 for predicting no change"}}, "warnings": "An alloy is one small ordered cell, the interfaces are undoped, and the atoms don't vibrate. Whether a layer could be grown, or would relax its strain, separate or take another structure, is untested. Each bulk layer keeps a centre of inversion, so a ferroelectric is calculated unpolarised. The superlattice's free planes can polarise. In five junctions with a titanate, barring their moves in the plane changed the r²SCAN line-up by up to 0.05 eV. Relaxed in the DFT code's r²SCAN, eleven alloys' lattice constants lay from 0.1% below to 0.8% above the interpolated ones, so an alloy's strains can be out by that much. Two B cations in equal amounts are in rock-salt order, whose gap may be far from a random alloy's. The layers share an AO plane at one interface and a BO₂ plane at the other, and the barriers are the mean of the two. Those planes leave no charge even where the cations' valences differ, so any electron gas is left out.", "definitions": "The barrier for electrons is the second layer's conduction edge less the first's, and that for holes is the first's valence edge less the second's. Of the four methods, the last is the result, and the only one that the check against measurements speaks of. The substrate only sets the lattice in the plane. Strain is positive under tension, against a lattice that in an alloy is interpolated linearly between calculated ones.", "barriers_from_the_first_layer_into_the_second_eV": {"r²SCAN": {"electrons": -0.184, "holes": 0.582}, "HSE06": {"electrons": -0.044, "holes": 0.891}, "dielectric-dependent hybrid": {"electrons": 0.002, "holes": 0.989}, "that hybrid with spin–orbit coupling": {"electrons": 0.554, "holes": 0.991}}, "calculated_alignment": "straddling (type I)", "layers": [{"material": "Sr₀.₅Pb₀.₅HfO₃", "is_an_ordered_model_of_an_alloy": true, "strains_along_the_cell_vectors_in_the_plane_percent": [0.33, 0.33], "principal_strains_in_the_plane_percent": [0.33, 0.33], "strain_along_the_growth_percent": -0.31, "mean_bonds_A": {"Hf–O": 2.088}, "mean_B_O_B_angles_degrees": {"in the plane": 159.2, "across the plane": 157.9}, "electronic_permittivity_r2scan": 4.85, "share_of_exact_exchange": 0.206, "orbitals_of_the_edges_r2scan": {"valence": {"O 2p": 0.771, "Pb 6s": 0.221}, "conduction": {"O 2s": 0.108, "O 2p": 0.12, "Hf 5s": 0.006, "Hf 6s": 0.013, "Hf 5d": 0.088, "Sr 5s": 0.085, "Pb 6p": 0.574}}, "gap_eV": {"r²SCAN": 3.871, "HSE06": 4.487, "dielectric-dependent hybrid": 4.863, "that hybrid with spin–orbit coupling": 4.303}, "structure_before_relaxing_A": {"symbols": ["O", "O", "O", "O", "O", "O", "O", "O", "O", "O", "O", "O", "Hf", "Hf", "Hf", "Hf", "Sr", "Pb", "Sr", "Pb"], "cell": [[5.816, 0.0, 0.0], [0.0, 5.816, 0.0], [0.0, 0.0, 8.181921]], "positions": [[1.3086, 1.5994, -0.204553], [4.2166, 1.3086, 0.204553], [1.5994, 4.5074, -0.204553], [4.5074, 4.2166, 0.204553], [0.290793, 0.0, 2.04548], [2.617207, 2.908, 2.04548], [1.3086, 1.5994, 4.295513], [4.2166, 1.3086, 3.886407], [1.5994, 4.5074, 4.295513], [4.5074, 4.2166, 3.886407], [-0.290793, 0.0, 6.13644], [3.198793, 2.908, 6.13644], [0.0, 0.0, 0.0], [2.908, 2.908, 0.0], [0.0, 0.0, 4.09096], [2.908, 2.908, 4.09096], [2.908, 0.0, 2.04548], [0.0, 2.908, 2.04548], [2.908, 0.0, 6.13644], [0.0, 2.908, 6.13644]]}, "structure_after_relaxing_A": {"symbols": ["O", "O", "O", "O", "O", "O", "O", "O", "O", "O", "O", "O", "Hf", "Hf", "Hf", "Hf", "Sr", "Pb", "Sr", "Pb"], "cell": [[5.816, 0.0, 0.0], [0.0, 5.816, 0.0], [0.0, 0.0, 8.172789]], "positions": [[1.314545, 1.59487, 7.842345], [4.179051, 1.27295, 0.266278], [1.636949, 4.54305, 7.90651], [4.501455, 4.22113, 0.330444], [0.401618, 0.064234, 2.043197], [2.517726, 2.954445, 2.043197], [1.314545, 1.59487, 4.416838], [4.179051, 1.27295, 3.820116], [1.636949, 4.54305, 4.352673], [4.501455, 4.22113, 3.75595], [5.414382, -0.064234, 6.129592], [3.298274, 2.861555, 6.129592], [-0.0, 0.0, -0.0], [2.908, 2.908, -0.0], [-0.0, 0.0, 4.086394], [2.908, 2.908, 4.086394], [2.93204, -0.123251, 2.043197], [-0.060491, 2.839576, 2.043197], [2.88396, 0.123251, 6.129592], [0.060491, 2.976424, 6.129592]]}}, {"material": "BaHf₀.₇₅Ge₀.₂₅O₃", "is_an_ordered_model_of_an_alloy": true, "strains_along_the_cell_vectors_in_the_plane_percent": [0.0, 0.0], "principal_strains_in_the_plane_percent": [0.0, 0.0], "strain_along_the_growth_percent": -0.13, "mean_bonds_A": {"Hf–O": 2.084, "Ge–O": 1.969}, "mean_B_O_B_angles_degrees": {"in the plane": 180.0, "across the plane": 180.0}, "electronic_permittivity_r2scan": 4.38, "share_of_exact_exchange": 0.228, "orbitals_of_the_edges_r2scan": {"valence": {"O 2p": 0.998}, "conduction": {"O 2s": 0.193, "O 2p": 0.172, "Hf 6s": 0.102, "Hf 5d": 0.122, "Ge 4s": 0.368, "Ba 5s": 0.01, "Ba 6s": 0.031}}, "gap_eV": {"r²SCAN": 4.268, "HSE06": 5.335, "dielectric-dependent hybrid": 5.854, "that hybrid with spin–orbit coupling": 5.848}, "structure_before_relaxing_A": {"symbols": ["O", "O", "O", "O", "O", "O", "O", "O", "O", "O", "O", "O", "Hf", "Hf", "Hf", "Ge", "Ba", "Ba", "Ba", "Ba"], "cell": [[5.816, 0.0, 0.0], [0.0, 5.816, 0.0], [0.0, 0.0, 8.225]], "positions": [[1.3086, 1.5994, -0.205627], [4.2166, 1.3086, 0.205627], [1.5994, 4.5074, -0.205627], [4.5074, 4.2166, 0.205627], [0.290798, 0.0, 2.05625], [2.617202, 2.908, 2.05625], [1.3086, 1.5994, 4.318127], [4.2166, 1.3086, 3.906873], [1.5994, 4.5074, 4.318127], [4.5074, 4.2166, 3.906873], [-0.290798, 0.0, 6.16875], [3.198798, 2.908, 6.16875], [0.0, 0.0, 0.0], [2.908, 2.908, 0.0], [0.0, 0.0, 4.1125], [2.908, 2.908, 4.1125], [2.908, 0.0, 2.05625], [0.0, 2.908, 2.05625], [2.908, 0.0, 6.16875], [0.0, 2.908, 6.16875]]}, "structure_after_relaxing_A": {"symbols": ["O", "O", "O", "O", "O", "O", "O", "O", "O", "O", "O", "O", "Hf", "Hf", "Hf", "Ge", "Ba", "Ba", "Ba", "Ba"], "cell": [[5.816, 0.0, 0.0], [0.0, 5.816, 0.0], [0.000185, -3e-05, 8.214088]], "positions": [[1.45686, 1.45822, 8.214369], [4.357708, 1.456646, -0.000153], [1.458477, 4.359324, 8.214241], [4.359326, 4.357751, -0.000281], [-0.000468, 0.000182, 2.068685], [2.908569, 2.908399, 2.160634], [1.507496, 1.5079, 4.10662], [4.308219, 1.507428, 4.107358], [1.507966, 4.308543, 4.106731], [4.308689, 4.30807, 4.107468], [5.816653, -0.000212, 6.145403], [2.907616, 2.907571, 6.053455], [0.0, -0.0, 0.0], [2.908, 2.908, 0.0], [9.3e-05, -1.5e-05, 4.107044], [2.908093, 2.907985, 4.107044], [2.908135, -0.00027, 2.099953], [7e-06, 2.907819, 2.099922], [2.908051, 0.00024, 6.114135], [0.000178, 2.908151, 6.114167]]}}], "superlattice": {"thicknesses_A": {"BaHf₀.₇₅Ge₀.₂₅O₃": 22.6, "Sr₀.₅Pb₀.₅HfO₃": 26.6}, "atoms_held": [1, 3, 6, 8, 11, 14, 17, 20, 23, 26, 29, 31, 34, 36, 39, 42, 45, 48, 51, 53, 56, 59, 63, 66, 70, 73, 76, 79, 82, 85, 89, 92, 95, 98, 102, 105, 108, 111, 115, 118], "structure_before_relaxing_A": {"symbols": ["O", "O", "O", "O", "O", "O", "O", "O", "O", "O", "O", "O", "O", "O", "O", "O", "O", "O", "O", "O", "O", "O", "O", "O", "O", "O", "O", "O", "O", "O", "O", "O", "O", "Hf", "Hf", "Hf", "Hf", "Hf", "Hf", "Hf", "Hf", "Ge", "Ge", "Ge", "Ba", "Ba", "Ba", "Ba", "Ba", "Ba", "Ba", "Ba", "Ba", "Ba", "Ba", "O", "O", "O", "O", "O", "O", "O", "O", "O", "O", "O", "O", "O", "O", "O", "O", "O", "O", "O", "O", "O", "O", "O", "O", "O", "O", "O", "O", "O", "O", "O", "O", "O", "O", "O", "O", "O", "O", "O", "Hf", "Hf", "Hf", "Hf", "Hf", "Hf", "Hf", "Hf", "Hf", "Hf", "Hf", "Hf", "Hf", "Sr", "Sr", "Sr", "Pb", "Pb", "Pb", "Sr", "Sr", "Sr", "Sr", "Pb", "Pb", "Pb"], "cell": [[5.816, 0.0, 0.0], [0.0, 5.816, 0.0], [0.000509, -8.2e-05, 49.150306]], "positions": [[1.456675, 1.45825, 0.000281], [1.45686, 1.45822, 8.214369], [1.457045, 1.45819, 16.428457], [4.357893, 1.456616, 8.213935], [4.358078, 1.456586, 16.428023], [1.458292, 4.359354, 0.000153], [1.458477, 4.359324, 8.214241], [1.458662, 4.359294, 16.428329], [4.359511, 4.357721, 8.213807], [4.359696, 4.357691, 16.427895], [5.815532, 0.000182, 2.068685], [5.815717, 0.000152, 10.282773], [5.815902, 0.000122, 18.496861], [2.908569, 2.908399, 2.160634], [2.908754, 2.908369, 10.374722], [2.908939, 2.908339, 18.58881], [1.507496, 1.5079, 4.10662], [1.507681, 1.50787, 12.320708], [1.507866, 1.50784, 20.534796], [4.308219, 1.507428, 4.107358], [4.308404, 1.507398, 12.321446], [4.308589, 1.507368, 20.535534], [1.507966, 4.308543, 4.106731], [1.508151, 4.308513, 12.320819], [1.508336, 4.308483, 20.534907], [4.308689, 4.30807, 4.107468], [4.308874, 4.30804, 12.321556], [4.309059, 4.30801, 20.535644], [0.000653, 5.815788, 6.145403], [0.000838, 5.815758, 14.359491], [2.907616, 2.907571, 6.053455], [2.907801, 2.907541, 14.267543], [2.907986, 2.907511, 22.481631], [-0.0, -0.0, -0.0], [0.000185, 5.81597, 8.214088], [0.00037, 5.81594, 16.428176], [2.908185, 2.90797, 8.214088], [2.90837, 2.90794, 16.428176], [9.3e-05, 5.815985, 4.107044], [0.000278, 5.815955, 12.321132], [0.000463, 5.815925, 20.53522], [2.908093, 2.907985, 4.107044], [2.908278, 2.907955, 12.321132], [2.908463, 2.907925, 20.53522], [2.908135, 5.81573, 2.099953], [2.90832, 5.8157, 10.314041], [2.908505, 5.81567, 18.528129], [5.816007, 2.907819, 2.099922], [0.000192, 2.907789, 10.31401], [0.000377, 2.907759, 18.528098], [2.908051, 0.00024, 6.114135], [2.908236, 0.00021, 14.328223], [0.000178, 2.908151, 6.114167], [0.000363, 2.908121, 14.328255], [0.000548, 2.908091, 22.542343], [1.315054, 1.594788, 24.301495], [1.315054, 1.594788, 32.474284], [1.315054, 1.594788, 40.647073], [4.17956, 1.272867, 24.898217], [4.17956, 1.272867, 33.071006], [4.17956, 1.272867, 41.243795], [4.179051, 1.27295, 0.266278], [1.637458, 4.542968, 24.36566], [1.637458, 4.542968, 32.538449], [1.637458, 4.542968, 40.711238], [4.501964, 4.221047, 24.962383], [4.501964, 4.221047, 33.135172], [4.501964, 4.221047, 41.307961], [4.501455, 4.22113, 0.330444], [0.402127, 0.064151, 26.675136], [0.402127, 0.064151, 34.847925], [0.402127, 0.064151, 43.020714], [2.518235, 2.954363, 26.675136], [2.518235, 2.954363, 34.847925], [2.518235, 2.954362, 43.020714], [1.315054, 1.594788, 29.048777], [1.315054, 1.594788, 37.221566], [1.315054, 1.594788, 45.394355], [4.17956, 1.272867, 28.452055], [4.17956, 1.272867, 36.624844], [4.17956, 1.272867, 44.797633], [1.637458, 4.542968, 28.984612], [1.637458, 4.542968, 37.157401], [1.637458, 4.542968, 45.33019], [4.501964, 4.221047, 28.387889], [4.501964, 4.221047, 36.560678], [4.501964, 4.221047, 44.733467], [5.414891, 5.751683, 22.588742], [5.414891, 5.751684, 30.761531], [5.414891, 5.751684, 38.93432], [5.414891, 5.751683, 47.107109], [3.298783, 2.861472, 30.761531], [3.298783, 2.861473, 38.93432], [3.298783, 2.861472, 47.107109], [0.000509, 5.815918, 24.631939], [0.000509, 5.815918, 32.804728], [0.000509, 5.815918, 40.977517], [2.908509, 2.907918, 24.631939], [2.908509, 2.907918, 32.804728], [2.908509, 2.907918, 40.977517], [2.908, 2.908, 0.0], [0.000509, 5.815918, 28.718333], [0.000509, 5.815918, 36.891122], [0.000509, 5.815918, 45.063911], [2.908509, 2.907918, 28.718333], [2.908509, 2.907918, 36.891122], [2.908509, 2.907918, 45.063911], [2.932549, 5.692666, 26.675136], [2.932549, 5.692666, 34.847925], [2.932549, 5.692666, 43.020714], [5.756018, 2.839494, 26.675136], [5.756018, 2.839494, 34.847925], [5.756018, 2.839494, 43.020714], [2.884469, 0.123168, 22.588742], [2.884469, 0.123168, 30.761531], [2.884469, 0.123168, 38.93432], [2.884469, 0.123168, 47.107109], [0.061, 2.976342, 30.761531], [0.061, 2.976342, 38.93432], [0.061, 2.976342, 47.107109]]}, "structure_after_relaxing_A": {"symbols": ["O", "O", "O", "O", "O", "O", "O", "O", "O", "O", "O", "O", "O", "O", "O", "O", "O", "O", "O", "O", "O", "O", "O", "O", "O", "O", "O", "O", "O", "O", "O", "O", "O", "Hf", "Hf", "Hf", "Hf", "Hf", "Hf", "Hf", "Hf", "Ge", "Ge", "Ge", "Ba", "Ba", "Ba", "Ba", "Ba", "Ba", "Ba", "Ba", "Ba", "Ba", "Ba", "O", "O", "O", "O", "O", "O", "O", "O", "O", "O", "O", "O", "O", "O", "O", "O", "O", "O", "O", "O", "O", "O", "O", "O", "O", "O", "O", "O", "O", "O", "O", "O", "O", "O", "O", "O", "O", "O", "O", "Hf", "Hf", "Hf", "Hf", "Hf", "Hf", "Hf", "Hf", "Hf", "Hf", "Hf", "Hf", "Hf", "Sr", "Sr", "Sr", "Pb", "Pb", "Pb", "Sr", "Sr", "Sr", "Sr", "Pb", "Pb", "Pb"], "cell": [[5.816, 0.0, 0.0], [0.0, 5.816, 0.0], [0.000509, -8.2e-05, 49.150306]], "positions": [[1.608199, 1.312287, -0.141435], [1.45686, 1.45822, 8.214369], [1.454981, 1.46213, 16.421758], [4.357893, 1.456616, 8.213935], [4.357637, 1.458004, 16.446965], [1.356009, 4.255194, -0.106896], [1.458477, 4.359324, 8.214241], [1.460084, 4.36124, 16.41875], [4.359511, 4.357721, 8.213807], [4.362022, 4.35591, 16.444818], [5.910054, 0.012903, 2.063593], [5.815717, 0.000152, 10.282773], [5.849204, -0.003646, 18.505266], [2.840625, 2.897137, 2.19223], [2.908754, 2.908369, 10.374722], [2.864735, 2.912158, 18.59971], [1.497595, 1.520632, 4.151902], [1.507681, 1.50787, 12.320708], [1.529621, 1.483396, 20.608361], [4.305104, 1.506853, 4.097333], [4.308404, 1.507398, 12.321446], [4.31723, 1.511888, 20.490481], [1.512311, 4.320864, 4.141107], [1.508151, 4.308513, 12.320819], [1.522896, 4.328375, 20.612133], [4.314057, 4.311135, 4.089934], [4.308874, 4.30804, 12.321556], [4.296697, 4.326819, 20.50089], [-0.010907, 5.815884, 6.147716], [0.000838, 5.815758, 14.359491], [2.924541, 2.914062, 6.059388], [2.907801, 2.907541, 14.267543], [3.024553, 2.87997, 22.447308], [-0.007639, 0.029078, -0.01657], [0.000185, 5.81597, 8.214088], [0.002947, 5.817394, 16.43463], [2.908185, 2.90797, 8.214088], [2.90544, 2.909709, 16.428468], [0.007023, 5.828738, 4.107966], [0.000278, 5.815955, 12.321132], [0.00385, 5.825731, 20.552662], [2.893227, 2.91444, 4.121447], [2.908278, 2.907955, 12.321132], [2.939181, 2.916963, 20.54051], [2.911923, 5.830116, 2.124982], [2.90832, 5.8157, 10.314041], [2.911047, 5.819164, 18.539358], [5.803441, 2.934204, 2.121633], [0.000192, 2.907789, 10.31401], [0.00637, 2.912937, 18.532363], [2.910864, 0.002432, 6.118744], [2.908236, 0.00021, 14.328223], [-0.004947, 2.914257, 6.11869], [0.000363, 2.908121, 14.328255], [0.020561, 2.937241, 22.514389], [1.336143, 1.586114, 24.470092], [1.315054, 1.594788, 32.474284], [1.325188, 1.572236, 40.659944], [4.182085, 1.258215, 24.738641], [4.17956, 1.272867, 33.071006], [4.160649, 1.249464, 41.228061], [4.47465, 1.561738, 0.102777], [1.676362, 4.563293, 24.366836], [1.637458, 4.542968, 32.538449], [1.613989, 4.51429, 40.695366], [4.549962, 4.184011, 24.798981], [4.501964, 4.221047, 33.135172], [4.49637, 4.216548, 41.287501], [4.253553, 4.475611, 0.163992], [0.344501, -0.168069, 26.675432], [0.402127, 0.064151, 34.847925], [0.370488, -0.103903, 43.014781], [2.612773, 3.02122, 26.634116], [2.518235, 2.954363, 34.847925], [2.572688, 2.974666, 43.027478], [1.319089, 1.576972, 28.982147], [1.315054, 1.594788, 37.221566], [1.316969, 1.582779, 45.349116], [4.14339, 1.232045, 28.455922], [4.17956, 1.272867, 36.624844], [4.144435, 1.215983, 44.891691], [1.612479, 4.512307, 28.995399], [1.637458, 4.542968, 37.157401], [1.664527, 4.552354, 45.295255], [4.516846, 4.195876, 28.429949], [4.501964, 4.221047, 36.560678], [4.550475, 4.163269, 44.797408], [5.613024, 5.806826, 22.577003], [5.416074, 5.705902, 30.758951], [5.414891, 5.751684, 38.93432], [5.507902, 5.626781, 47.092563], [3.295448, 2.857036, 30.752343], [3.298783, 2.861473, 38.93432], [3.222653, 2.96843, 47.132473], [0.037058, 5.841501, 24.629098], [0.000509, 5.815918, 32.804728], [-0.00912, 5.839155, 40.963843], [2.899911, 2.905859, 24.574123], [2.908509, 2.907918, 32.804728], [2.907931, 2.902511, 40.976429], [2.92237, 2.917989, 0.037581], [-0.017123, 5.851, 28.72496], [0.000509, 5.815918, 36.891122], [0.020361, 5.852181, 45.053131], [2.913299, 2.910097, 28.702231], [2.908509, 2.907918, 36.891122], [2.884005, 2.888306, 45.078167], [2.919084, 5.730263, 26.604484], [2.932549, 5.692666, 34.847925], [2.927155, 5.696698, 43.039416], [5.79756, 3.084101, 26.648556], [5.756018, 2.839494, 34.847925], [5.767566, 3.047558, 43.026689], [2.941235, 0.042282, 22.473572], [2.875272, 0.129995, 30.747455], [2.884469, 0.123168, 38.93432], [2.918548, 0.021285, 47.134677], [0.052719, 3.055308, 30.737004], [0.061, 2.976342, 38.93432], [-0.06953, 3.103867, 47.134694]]}}, "run_times": ["r²SCAN relaxation of a strained layer in the DFT code, 4 runs (20 atoms): 48 to 70 s each on 16 vCPUs (AMD EPYC).", "r²SCAN bands and permittivity of a strained layer in the DFT code, 2 runs (20 atoms): 158 to 186 s each on 16 vCPUs (AMD EPYC).", "r²SCAN, HSE06, dielectric-dependent hybrid and spin–orbit levels of a strained layer in the DFT code, 2 runs (20 atoms): 197 to 276 s each on 16 vCPUs (AMD EPYC).", "r²SCAN relaxation of the superlattice (120 atoms): 324 s on 16 vCPUs (AMD EPYC)."]}